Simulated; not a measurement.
{"formula": "LiCa3SbO6", "space_group": "R-3c", "property": "refractive index and optical absorption", "method": {"name": "r²SCAN by independent particles, moved to HSE06's gap, without excitons, local fields, phonons or spin–orbit coupling", "program": "dft", "known_error": "In our tests on 54 crystals with direct gaps over 1.2 eV, it missed the refractive index measured below the gap by 3% on average, while Abbe numbers were about a quarter too high, and absorption near the edge was often only half the measured."}, "notes": ["If p, d or f levels of Sb form a band edge, spin–orbit coupling mixes them, which can brighten a weak or forbidden transition, though not one that parity forbids.", "The remaining notes are on the crystal's structure and ground state.", "The gap in r²SCAN is typically 20 to 30% too narrow, by our tests."], "values": {"refractive_index_at_long_wavelengths": 1.81, "electronic_permittivity": 3.28, "refractive_index_at_589_nm": 1.84, "refractive_index_at_589_nm_by_polarisation": {"across c": 1.84, "along c": 1.83}, "birefringence_at_long_wavelengths": 0.005, "birefringence_at_589_nm": 0.006, "abbe_number": 48, "onset_of_direct_absorption_at_1_per_μm_eV": 5.94, "onset_above_band_gap_eV": 0.47, "onset_of_direct_absorption_at_10_per_μm_eV": 6.58, "direct_absorption_at_589_nm_per_μm": 0, "efficiency_of_an_ideal_solar_cell_0.5_μm_thick_by_direct_absorption_percent": 0.0}, "structure": {"cell": {"a": 9.388, "c": 10.825}, "sites": [["Li", "6a", 0, 0, 0.25], ["Ca", "18e", 0.3455, 0, 0.25], ["Sb", "6b", 0, 0, 0], ["O", "36f", 0.0335, 0.1865, 0.3945]], "relaxed_in": "r²SCAN", "starting_structure": "a calculated one from the Materials Cloud three-dimensional crystals database, as copied in the data set Massive Atomic Diversity"}, "ground_state": {"method": "r²SCAN", "program": "dft", "energy_above_hull_meV_per_atom": 0, "magnetic_order": "none"}, "notes_on_the_results": {"notes": ["Every transition is moved up by 1.02 eV, which makes the least direct gap 5.81 eV, as in HSE06. The band gap in HSE06 is 5.48 eV, and without phonons nothing is absorbed between the two.", "The transition across r²SCAN's least direct gap, at Γ, is forbidden or nearly so: its Kane energy 2|p|²/m is under 0.01 eV. The first transition at that point whose mean Kane energy is 1 eV or more lies 0.18 eV higher.", "The polarisations' onsets lie close together: their spread, from where one reaches 1 per μm to where all do, is 0.05 eV.", "Up to 13 eV, the mean ε₂, smoothed, has peaks of 5.7 at 8.7 eV and 5.3 at 10.9 eV.", "The onsets share the error of HSE06's gap. In our tests on crystals other than halides to which it gave 4 to 6 eV, HSE06 missed 14 measured band gaps by 0.4 eV on average, nearly always too narrow, and 28 edges of absorption by as much, either way."]}, "run_times": {"this_property": ["HSE06 single point with band energies (22 atoms, 3×3×3 k-mesh, bands at 2 k-points): 68 s on 16 vCPUs (AMD EPYC).", "r²SCAN single point with independent-particle optics, 2 runs (22 atoms, 54 k-points): 23 s (1 k-point for the optics, 70 empty bands) and 21 min (92 empty bands) on 4 vCPUs (AMD EPYC).", "Together these used 1.7 vCPU-hours."]}}